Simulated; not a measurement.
{"formula": "AgIn0.25Ga0.75Se2", "space_group": "I-42d", "property": "random alloy", "of": {"alloy": "AgIn1-xGaxSe2", "x": 0.75}, "method": {"name": "r²SCAN+rVV10 on a special quasirandom cell of 96 atoms, at 0 K and without the entropy of mixing; the gap is HSE06's without spin–orbit coupling, self-consistent on one k-point, plus what a dense mesh adds in the end members, and with degenerate band edges averaged", "program": "The DFT code, and icet 4.0 for the arrangement", "known_error": "In our tests on 14 alloys of tetrahedral semiconductors, the gap (with spin–orbit coupling, where that was calculated) was on average 0.2 eV narrower than the measured one (mostly at low temperature); outside the nitrides the bowing was on average 0.1 eV off, and usually too small; and six alloys' interaction parameters lay on average 0.03 eV from those fitted to phase diagrams, usually above."}, "notes": ["The gap with spin–orbit coupling is HSE06's, less the 0.04 eV that the coupling takes from the end members' gaps in r²SCAN+rVV10, in proportion.", "The distances are means over each shared site's 4 nearest atoms.", "The formation energy is relative to fcc Ag, α-Ga, fcc In and trigonal Se."], "structure": {"cell": {"a": 6.02, "c": 11.132}, "sites": [["Ag", "4a", 0, 0, 0], [{"In": 0.25, "Ga": 0.75}, "4b", 0, 0, 0.5], ["Se", "8d", 0.2746, 0.25, 0.125]], "relaxed_in": "r²SCAN+rVV10", "starting_structure": "one between the relaxed AgInSe2 and AgGaSe2, both begun in the structure of AgInSe2, which is a measured one from the Crystallography Open Database"}, "values": {"band_gap_eV": 1.29, "band_gap_with_spin_orbit_eV": 1.25, "gap_type": "direct", "valence_top_at": "Γ", "conduction_bottom_at": "Γ", "bowing_at_this_x_eV": 0.12, "end_members_gaps_in_this_structure_eV": {"AgInSe2": 0.93, "AgGaSe2": 1.44}, "mixing_energy_meV_per_atom": 2.5, "interaction_parameter_eV_per_shared_site": 0.053, "formation_energy_eV_per_atom": -0.508, "density_g_per_cm3": 5.71, "volume_Å3_per_atom": 25.21, "volume_above_vegards_law_percent": -0.1, "mean_nearest_neighbour_distances_Å": {"In–Se": 2.59, "Ga–Se": 2.42}}, "ground_state": {"method": "r²SCAN+rVV10", "program": "dft", "energy_above_hull_meV_per_atom": 3}, "notes_on_the_results": {"notes": ["The structure is the supercell's average, in AgInSe2's symmetry, and the atoms lie up to 0.25 Å from its sites. A learned potential took the relaxation's first steps, and DFT finished it."]}, "run_times": {"this_property": ["r²SCAN+rVV10 single point, 5 runs (8 atoms): from 6 s (75 k-points, spin-polarised, light settings) to 20 s (200 k-points) on 4 vCPUs, summing to 59 s.", "r²SCAN+rVV10 relaxation (8 atoms, 75 k-points, 5 steps): 15 s on 4 vCPUs (Intel Xeon 6975P-C).", "r²SCAN+rVV10 single point with band energies, 3 runs (8 atoms, 5×5×5 k-mesh): from 12 s to 35 s (both of those: bands at 3 k-points) on 4 vCPUs, summing to 62 s.", "The learned potential PET-MAD, first guess at the structure, which DFT may not use (8 atoms): 15 s on 4 vCPUs (AMD EPYC).", "r²SCAN+rVV10 single point, 7 runs (8 atoms): from 11 s (75 k-points, spin-polarised) to 14 s (96 k-points) on 4 vCPUs (AMD EPYC), summing to 89 s.", "r²SCAN+rVV10 relaxation, 2 runs (8 atoms): 11 s (75 k-points, 4 steps) and 18 s (5×5×5 k-mesh, 5 steps) on 4 vCPUs (AMD EPYC).", "r²SCAN+rVV10 relaxation (96 atoms, 2×2×2 k-mesh, 4 steps): 2.6 min on 16 vCPUs (AMD EPYC).", "r²SCAN+rVV10 single point with band energies, 4 runs (8 atoms): from 8 s (12 k-points, bands at 3 k-points) to 18 s (147 k-points, bands at 70 k-points) on 4 vCPUs (AMD EPYC), summing to 46 s.", "r²SCAN+rVV10 single point with band energies (96 atoms, 1 k-point, bands at 1 k-point): 33 s on 16 vCPUs (AMD EPYC).", "The learned potential PET-MAD, relaxations of the shaken end members, with the choice of their supercell (96 atoms): 3.3 min on 4 vCPUs (AMD EPYC).", "HSE06 single point with band energies, 4 runs (8 atoms, bands at 3 k-points): from 22 s (12 k-points) to 28 s (75 k-points) on 16 vCPUs (AMD EPYC), summing to 1.7 min.", "icet and the learned potential PET-MAD, search for a special quasirandom structure, and its relaxation to start DFT from (96 atoms): 48 s on 4 vCPUs (AMD EPYC).", "r²SCAN+rVV10+SOC single point with band energies, 2 runs (8 atoms, 12 k-points, bands at 3 k-points): 23 to 26 s each on 4 vCPUs (AMD EPYC).", "HSE06 single point with unfolded bands (96 atoms, 1 k-point, bands at 1 k-point): 29 min on 32 vCPUs (AMD EPYC).", "Together these used 18 vCPU-hours.", "Its runs, timed or not, include those on its pure end members."]}}